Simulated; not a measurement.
{"formula": "SrRh2Cu3", "space_group": "Cmcm", "property": "relaxed structure and formation energy", "method": {"name": "r²SCAN", "program": "dft", "known_error": "On alloys and other crystals with few anions or none in our tests, it missed measured formation enthalpies by 0.05 eV per atom and volumes by 1.5% on average. Its competing phases and elements may have used any of our builds. Put on one zero, their energies agreed within 0.13 meV per atom in nine of ten, but about one magnetic run in fifty ended in another state."}, "notes": ["A learned potential took the relaxation's first steps, and DFT finished it. No distortion of lower symmetry was looked for, except any that an order of spins or orbitals brings, so the crystal may be unstable against one.", "The hull is built from a list of measured and predicted phases of these elements, in the same method. Most of those were relaxed by a learned potential and then loosely by DFT, which in a few left the potential's cell as it was.", "In our tests the cohesive energies of 22 transition metals missed by 0.4 eV per atom on average, and a compound carries its elements' errors in proportion.", "The states at the Fermi level are averaged over about 0.1 eV.", "A label such as Cu1 counts that element's sites, in the structure's order.", "The formation energy is relative to fcc Sr (ferromagnetic in r²SCAN, unlike the real metal; the moments lower that metal by about 8 meV per Sr atom), fcc Rh and fcc Cu.", "The calculation leaves out spin–orbit coupling, which is strong on Rh, and can change or remove the moments, and with them the order and any gap."], "caution": "Some of these results are doubtful; see the notes after them.", "structure": {"cell": {"a": 9.832, "b": 8.352, "c": 5.098}, "sites": [["Sr", "4c", 0, 0.1858, 0.25], ["Rh", "8e", 0.2836, 0, 0], ["Cu", "4c", 0, 0.5673, 0.25], ["Cu", "8g", 0.1986, 0.762, 0.25]], "relaxed_in": "r²SCAN", "before_relaxation": {"source": "a calculated one from the Alexandria database", "space_group": "Cmcm", "cell": {"a": 9.9, "b": 8.464, "c": 5.156}, "sites": [["Sr", "4c", 0, 0.1859, 0.25], ["Rh", "8e", 0.282, 0, 0], ["Cu", "4c", 0, 0.5642, 0.25], ["Cu", "8g", 0.1978, 0.7617, 0.25]]}}, "values": {"formation_energy_eV_per_atom": -0.077, "energy_above_hull_meV_per_atom": 72, "cohesive_energy_eV_per_atom": 4.14, "band_gap_eV": 0.0, "states_at_fermi_level_per_eV_per_atom": 0.48, "unenhanced_sommerfeld_coefficient_mJ_per_K2_per_mol_of_atoms": 1.13, "density_g_per_cm3": 7.68, "volume_Å3_per_atom": 17.44, "magnetic_order": "antiferromagnetic", "kind_of_order_is_decided_in_this_method": true, "net_moment_μB_per_formula_unit": 0.0, "dimensions_of_bonding": 3, "is_polar": false, "nearest_neighbours_Å": {"Rh–Cu": 2.51, "Cu–Cu": 2.54, "Sr–Cu": 3.03}, "neighbours": {"Sr": "9 Cu at 3.03 to 3.28 Å and 4 Rh at 3.44 Å", "Rh": "6 Cu (2 at 2.51 and 4 at 2.54 Å), 2 Rh at 2.55 Å and 2 Sr at 3.44 Å", "Cu1": "4 Cu (2 at 2.54 and 2 at 2.79 Å), 4 Rh at 2.54 Å and 3 Sr (1 at 3.19 and 2 at 3.28 Å)", "Cu2": "4 Rh (2 at 2.51 and 2 at 2.54 Å), 3 Cu (1 at 2.54 and 2 at 2.75 Å) and 3 Sr (1 at 3.03 and 2 at 3.24 Å)"}, "lowest_mixture_of_other_formulas": [{"formula": "SrRhCu4", "space_group": "Cmmm", "share_of_atoms": 0.75, "formation_energy_eV_per_atom": -0.145, "structure_is_from": "our own calculations"}, {"formula": "SrRh2", "space_group": "Fd-3m", "share_of_atoms": 0.125, "formation_energy_eV_per_atom": -0.278, "structure_is_from": "the Materials Project"}, {"formula": "Rh", "share_of_atoms": 0.125}], "energy_above_that_mixture_meV_per_atom": 66}, "notes_on_the_results": {"notes": ["The crystal lies 72 meV per atom above another structure of this formula, one from our own calculations in space group P6/mmm. That structure has a formation energy of −0.149 eV per atom and 16.2 Å³ per atom, and is listed with 18 atoms in its primitive cell. On its own mesh of k-points, that structure's gap is zero in r²SCAN.", "DFT often gives a metal weak moments that the real one lacks, so this one's may not be real."]}, "run_times": {"relaxation_and_ground_state": ["The learned potential PET-MAD, first guess at the structure, which DFT may not use (12 atoms): 12 s on 4 vCPUs (AMD EPYC).", "r²SCAN single point, 8 runs (12 atoms): from 8 s (180 k-points, light settings) to 75 s (180 k-points, spin-polarised, light settings) on 4 vCPUs, summing to 2.8 min.", "r²SCAN single point, 9 runs: from 13 s (12 atoms, 448 k-points, spin-polarised) to 76 s (24 atoms, 96 k-points, spin-polarised, light settings) on 16 vCPUs, summing to 4.7 min.", "r²SCAN relaxation, 3 runs (12 atoms): from 9 s (192 k-points, 6 steps) to 1.9 min (448 k-points, spin-polarised, 4 steps) on 16 vCPUs, summing to 2.5 min.", "r²SCAN single point, 9 runs (spin-polarised, light settings): from 39 s (24 atoms, 90 k-points) to 2.3 min (24 atoms, 96 k-points) on 16 vCPUs, summing to 12 min.", "r²SCAN single point (12 atoms, 180 k-points, spin-polarised, light settings): 91 s on 4 vCPUs (AMD EPYC).", "r²SCAN single point with band energies (12 atoms, 448 k-points, bands at 185 k-points, spin-polarised): 1.8 min on 16 vCPUs (Intel Xeon).", "Together these used 5.9 vCPU-hours."]}}